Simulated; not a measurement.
{"formula": "Cs2K2OCl2", "space_group": "I4/mmm", "property": "spin–orbit splittings at the band edges", "method": {"name": "r²SCAN with spin–orbit coupling", "program": "dft", "known_error": "In our tests on 11 semiconductors with no atom heavier than tellurium, r²SCAN's split-off energies were typically 5% under the measured ones (in Carrier and Wei, arXiv:cond-mat/0403409), while its gaps are usually too narrow, and its spin splittings have had only one test against measurement (Sakano et al., arXiv:1205.3005)."}, "notes": ["The bands, and so the gap, were made self-consistent with spin–orbit coupling, with no atom moved.", "The crystal has an inversion, which with time reversal keeps every level twofold, so no band's spins are split.", "The remaining notes are on the crystal's structure and ground state.", "The gap in r²SCAN+rVV10 is typically 20 to 30% too narrow, by our tests."], "values": {"r²SCAN_gap_without_the_coupling_eV": 1.74, "r²SCAN_gap_with_the_coupling_eV": 1.74, "valence_top_at": "Γ", "conduction_bottom_at": "Γ", "valence_spin_splitting_meV": 0, "valence_spin_splitting_coefficient_α_eV_Å": 0, "conduction_spin_splitting_meV": 0, "conduction_spin_splitting_coefficient_α_eV_Å": 0}, "structure": {"cell": {"a": 5.125, "c": 17.082}, "sites": [["Cs", "4e", 0, 0, 0.1597], ["K", "4c", 0, 0.5, 0], ["O", "2a", 0, 0, 0], ["Cl", "4e", 0, 0, 0.3731]], "relaxed_in": "r²SCAN+rVV10", "starting_structure": "a calculated one, made by putting other elements into a structure from the Materials Project or the Crystallography Open Database and relaxing it with the learned potential PET-OMat"}, "ground_state": {"method": "r²SCAN+rVV10", "program": "dft", "energy_above_hull_meV_per_atom": 8, "magnetic_order": "none"}, "notes_on_the_results": {"notes": ["Without the coupling, the valence edge at Γ has three levels within 196 meV. With it, the second pair of levels there lies 17 meV lower than the first, and the third 204 meV lower. The closest fit to one threefold level has a split-off energy of 26 meV. That doesn't count as a value, since unrelated levels can fit so small an energy by chance.", "Without the coupling, the conduction edge isn't a threefold level that lies clear of the other bands, so it gets no split-off energy."]}, "run_times": {"this_property": ["r²SCAN single point, 2 runs (7 atoms): 6 s (75 k-points) and 10 s (200 k-points) on 4 vCPUs (AMD EPYC).", "r²SCAN single point with band energies, 2 runs (7 atoms, 75 k-points): 4 s (bands at 4 k-points) and 8 s (bands at 49 k-points) on 4 vCPUs (AMD EPYC).", "r²SCAN+SOC single point with band energies (7 atoms, 75 k-points, with a search for the band edges over many further k-points): 7 s on 16 vCPUs (AMD EPYC).", "Together these used 3.7 vCPU-minutes."]}}